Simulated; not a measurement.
{"conductor": "W (bcc)", "boundary": "Σ3 (112)[1-10] symmetric tilt boundary (the coherent twin)", "disorientation_deg": 60.0, "guest": "Ta", "series": ["The resistance that guests add to the Σ3 (112)[1-10] symmetric tilt boundary of W (bcc)", "The resistance that Ta adds to conductors' grain boundaries"], "method": "Landauer transmission at zero bias between two semi-infinite perfect crystals, from plane-wave PAW DFT in our DFT code, in r²SCAN, PBEsol, LAK (the meta-GGA of Lebeda, Aschebrock and Kümmel) and PBEsol+SOC (with spin–orbit coupling), all on one structure. The junction's potential comes from a slab of 39 atoms, with about 15 Å or more of each crystal, k-points that span 38 Å or more, a Gaussian smearing of 0.1 eV and no search for lower electronic states. Each crystal's potential comes from a bulk run of its own. The plane waves fade out smoothly around 330 eV in r²SCAN, 330 eV in PBEsol, 570 eV in LAK and 330 eV in PBEsol+SOC. The conductance per area, G, is averaged over the electrons' energies at 300 K, with the atoms at rest, and is summed over 3,483 inequivalent k-points in r²SCAN, which the program refined. With G₁ and G₂ the perfect crystals' ballistic conductances, the specific resistance is 1/G − (1/G₁ + 1/G₂)/2, a formula that takes the arriving electrons' directions to be randomised. 1 fΩ m² is 10⁻¹⁵ Ω m². Those sizes and methods are of the cell with 8.13 guests per nm². The clean boundary has the same cutoffs, in its own repeat.", "structure_found_by": "The clean boundary is flat, ordered and at 0 K. 3,727 trials on interatomic potentials, ranked by the learned potential PET-MAD, proposed its forms. r²SCAN relaxed the best in a periodic bicrystal, whose boundaries are about 13 Å apart, and this is the lowest that ended soundly, or the simplest that ties with it. It was then set between two perfect crystals at r²SCAN's lattice, which were held at the offset of that bicrystal's grains, and r²SCAN relaxed the 19 Å between them again, in a slab with about 7 Å or more of each. At 1.36 guests per nm², a learned potential proposed the guest's sites, r²SCAN relaxed 3 of them, and the lowest sound one was taken. Each denser cell starts from that site in a smaller repeat, with no new search, so it needn't be the lowest form at its coverage, and whether it would form wasn't calculated. Every cell was relaxed as a bicrystal with guests at one of its two boundaries, whose grains could part and slide, and then between perfect crystals as the clean one was. The guests are an ordered array, and not a random one. The dilute guest had no moment over 0.1 μB, so no cell has spin.", "tests": "On 15 ordered grain boundaries in 11 conductors, 25 Å of each crystal in the slab changed the resistance by at most 0.5%. Relaxing a region about 10 Å thicker around each of those boundaries changed its resistance by at most 2%. As a second code, SIESTA with TBtrans repeated 200 of our smaller ordered boundaries in PBEsol, on the same structures and by the same formula. Of those, 95 had a guest, and 183 were drawn at random. It gave no result on 2 more. Our DFT code's whole resistance differed from SIESTA's by a median 1.3%, and by at most 20%. In seven null tests, in which the guest was the host's own atom in a shaken supercell, the resistance came within 1.5% of the clean boundary's, and our margin for a real change is twice that. Without the refined run, what the guests add in the main method moved by a median 0.2% of the clean boundary's resistance, and by at most 3%, in 51 cells of 19 cases. A null test at copper's coherent twin was then 3.6% off, so without that run the margin is 7% at a boundary that reflects under a tenth.", "lab_check": "We found no usable measurement of what a known amount of an impurity adds to a boundary's resistance. On elemental metals' clean boundaries this method missed its lab check, as in earlier studies, since real polycrystals resisted up to several times as much.", "the_dilute_site": {"about": "In r²SCAN, PBEsol and RPBE, on r²SCAN's structures, scaled to each method's lattice, at a fixed length and at 0 K. A negative energy favours the boundary over the guest's lowest site in the bulk. In 20 tests, twice the area moved such an energy by about 0.04 eV on average (3 to 6% of the mean size), and by 0.2 eV at most. The lab check above isn't of these energies.", "sort": "in place of W", "distance_from_the_boundary's_plane_A": 0.0, "segregation_energy_eV": {"r²SCAN": 0.02, "PBEsol": 0.04, "RPBE": 0.03}}, "by_coverage": [{"guests_per_nm2": 1.36, "guests'_spacing_along_their_rows_and_between_those_A": [9.0, 8.2], "doubts": ["Some of these results are doubtful; see the notes after them."], "results": {"r²SCAN": {"specific_resistance_fOhm_m2": 1.03, "conductance_per_fOhm_m2": 0.4498, "perfect_crystal's_ballistic_conductance_per_fOhm_m2": 0.838, "percent_of_channels_reflected": 46.3, "program's_estimate_of_the_k_sum's_error_in_the_conductance_percent": 0.7}, "PBEsol": {"specific_resistance_fOhm_m2": 0.998, "conductance_per_fOhm_m2": 0.4801, "perfect_crystal's_ballistic_conductance_per_fOhm_m2": 0.922, "percent_of_channels_reflected": 47.9, "program's_estimate_of_the_k_sum's_error_in_the_conductance_percent": 0.8}, "LAK": {"specific_resistance_fOhm_m2": 1.16, "conductance_per_fOhm_m2": 0.3951, "perfect_crystal's_ballistic_conductance_per_fOhm_m2": 0.731, "percent_of_channels_reflected": 46.0, "program's_estimate_of_the_k_sum's_error_in_the_conductance_percent": 0.7}, "PBEsol+SOC": {"specific_resistance_fOhm_m2": 1.23, "conductance_per_fOhm_m2": 0.3989, "perfect_crystal's_ballistic_conductance_per_fOhm_m2": 0.782, "percent_of_channels_reflected": 49.0, "program's_estimate_of_the_k_sum's_error_in_the_conductance_percent": 0.9}}, "clean_boundary's_specific_resistance_fOhm_m2": {"r²SCAN": 0.996, "PBEsol": 0.964, "LAK": 1.11, "PBEsol+SOC": 1.19}, "added_resistance_fOhm_m2": {"r²SCAN": 0.035, "PBEsol": 0.034, "LAK": 0.06, "PBEsol+SOC": 0.04}, "added_as_percent_of_the_clean": {"r²SCAN": 3, "PBEsol": 4, "LAK": 5, "PBEsol+SOC": 3}, "agreement": "All 4 methods with a value have it raise the resistance, by 3% to 5%.", "in_r²SCAN": {"guest's_neighbours_within_1.25_times_its_shortest_bonds_A": {"W": [2.77, 2.78, 2.8, 2.8, 2.81, 2.81, 2.81, 2.81, 3.19, 3.19, 3.19, 3.19, 3.22, 3.22]}, "widening_over_the_clean_boundary_A": 0.02, "grains'_slide_from_the_start_A": 0.0, "largest_change_in_a_distance_under_3.5_A_from_the_start_A": 0.01, "guest's_Bader_charge_e": 0.83}, "notes_on_the_results": {"doubts": ["In r²SCAN and PBEsol and LAK and PBEsol+SOC this cell or the clean one lacks the second, refined self-consistent run, so their difference is less sure.", "In the transmission's longer slab r²SCAN leaves a force of 0.11 eV/Å on a relaxed atom."]}}, {"guests_per_nm2": 2.71, "guests'_spacing_along_their_rows_and_between_those_A": [5.3, 7.0], "doubts": ["Some of these results are doubtful; see the notes after them."], "results": {"r²SCAN": {"specific_resistance_fOhm_m2": 1.07, "conductance_per_fOhm_m2": 0.4426, "perfect_crystal's_ballistic_conductance_per_fOhm_m2": 0.838, "percent_of_channels_reflected": 47.2, "program's_estimate_of_the_k_sum's_error_in_the_conductance_percent": 0.6}, "PBEsol": {"specific_resistance_fOhm_m2": 1.02, "conductance_per_fOhm_m2": 0.4739, "perfect_crystal's_ballistic_conductance_per_fOhm_m2": 0.921, "percent_of_channels_reflected": 48.6, "program's_estimate_of_the_k_sum's_error_in_the_conductance_percent": 0.7}, "LAK": {"specific_resistance_fOhm_m2": 1.24, "conductance_per_fOhm_m2": 0.3841, "perfect_crystal's_ballistic_conductance_per_fOhm_m2": 0.732, "percent_of_channels_reflected": 47.5, "program's_estimate_of_the_k_sum's_error_in_the_conductance_percent": 0.6}, "PBEsol+SOC": {"specific_resistance_fOhm_m2": 1.28, "conductance_per_fOhm_m2": 0.3902, "perfect_crystal's_ballistic_conductance_per_fOhm_m2": 0.782, "percent_of_channels_reflected": 50.1, "program's_estimate_of_the_k_sum's_error_in_the_conductance_percent": 0.8}}, "clean_boundary's_specific_resistance_fOhm_m2": {"r²SCAN": 0.996, "PBEsol": 0.964, "LAK": 1.11, "PBEsol+SOC": 1.19}, "added_resistance_fOhm_m2": {"r²SCAN": 0.07, "PBEsol": 0.061, "LAK": 0.13, "PBEsol+SOC": 0.09}, "added_as_percent_of_the_clean": {"r²SCAN": 7, "PBEsol": 6, "LAK": 12, "PBEsol+SOC": 8}, "agreement": "All 4 methods with a value have it raise the resistance, by 6% to 12%.", "in_r²SCAN": {"guest's_neighbours_within_1.25_times_its_shortest_bonds_A": {"W": [2.77, 2.77, 2.81, 2.81, 2.81, 2.81, 2.81, 2.81, 3.18, 3.18, 3.19, 3.19, 3.23, 3.23]}, "widening_over_the_clean_boundary_A": 0.03, "grains'_slide_from_the_start_A": 0.01, "largest_change_in_a_distance_under_3.5_A_from_the_start_A": 0.11, "guest's_Bader_charge_e": 0.82}, "notes_on_the_results": {"doubts": ["In r²SCAN and PBEsol and LAK and PBEsol+SOC this cell or the clean one lacks the second, refined self-consistent run, so their difference is less sure."]}}, {"guests_per_nm2": 8.13, "guests'_spacing_along_their_rows_and_between_those_A": [2.7, 4.5], "doubts": ["Some of these results are doubtful; see the notes after them."], "results": {"r²SCAN": {"specific_resistance_fOhm_m2": 1.24, "conductance_per_fOhm_m2": 0.4104, "perfect_crystal's_ballistic_conductance_per_fOhm_m2": 0.837, "percent_of_channels_reflected": 51.0, "program's_estimate_of_the_k_sum's_error_in_the_conductance_percent": 0.6}, "PBEsol": {"specific_resistance_fOhm_m2": 1.19, "conductance_per_fOhm_m2": 0.4392, "perfect_crystal's_ballistic_conductance_per_fOhm_m2": 0.921, "percent_of_channels_reflected": 52.3, "program's_estimate_of_the_k_sum's_error_in_the_conductance_percent": 0.6}, "LAK": {"specific_resistance_fOhm_m2": 1.44, "conductance_per_fOhm_m2": 0.3558, "perfect_crystal's_ballistic_conductance_per_fOhm_m2": 0.732, "percent_of_channels_reflected": 51.4, "program's_estimate_of_the_k_sum's_error_in_the_conductance_percent": 0.6}, "PBEsol+SOC": {"specific_resistance_fOhm_m2": 1.49, "conductance_per_fOhm_m2": 0.3611, "perfect_crystal's_ballistic_conductance_per_fOhm_m2": 0.782, "percent_of_channels_reflected": 53.8, "program's_estimate_of_the_k_sum's_error_in_the_conductance_percent": 0.7}}, "clean_boundary's_specific_resistance_fOhm_m2": {"r²SCAN": 0.996, "PBEsol": 0.964, "LAK": 1.11, "PBEsol+SOC": 1.19}, "added_resistance_fOhm_m2": {"r²SCAN": 0.247, "PBEsol": 0.228, "LAK": 0.34, "PBEsol+SOC": 0.3}, "added_as_percent_of_the_clean": {"r²SCAN": 25, "PBEsol": 24, "LAK": 31, "PBEsol+SOC": 25}, "agreement": "All 4 methods with a value have it raise the resistance, by 24% to 31%.", "in_r²SCAN": {"guest's_neighbours_within_1.25_times_its_shortest_bonds_A": {"Ta": [2.74, 2.74], "W": [2.82, 2.82, 2.82, 2.82, 2.83, 2.83, 3.19, 3.19, 3.19, 3.19, 3.26, 3.26]}, "widening_over_the_clean_boundary_A": 0.09, "grains'_slide_from_the_start_A": 0.0, "largest_change_in_a_distance_under_3.5_A_from_the_start_A": 0.05, "guest's_Bader_charge_e": 0.67}, "notes_on_the_results": {"doubts": ["In r²SCAN and PBEsol and LAK and PBEsol+SOC this cell or the clean one lacks the second, refined self-consistent run, so their difference is less sure.", "In the transmission's longer slab r²SCAN leaves a force of 0.13 eV/Å on a relaxed atom."]}}], "the_boundary": {"about": "In r²SCAN, for the clean boundary in the periodic bicrystal. A bond joins atoms within 3.83 Å. An atom is disturbed if its neighbours lie, as a root mean square, over a tenth of the shortest bond from their places in either grain.", "lattice_constants_A": [3.169, 3.169, 3.169], "energy_J_m2": 0.831, "excess_volume_A3_per_A2": 0.09, "repeat's_area_A2": 12.3, "the_boundary's_plane_is": "a mirror", "disturbed_atoms_per_nm2": 24.4, "net_bonds_missing_per_nm2": 8.1, "shortest_distances_A": {"bicrystal": {"W–W": 2.72}, "bulk": {"W–W": 2.74}}}, "structure_at_8.13_guests_per_nm2": {"guest's_place_among_the_atoms_between_counted_from_0": 7, "repeat_in_the_plane_A": [[4.4816, 0.0, 0.0], [0.0, 2.7444, 0.0]], "lower_crystal": {"fills_the_heights_below_A": 3.281, "vectors_A": [[0.0, 2.7444, 0.0], [-4.4816, 0.0, 0.0], [2.2408, -0.9148, 1.2937]], "atoms_A": [["W", 2.242, 1.374, 6.516]]}, "atoms_between_A": [["W", 2.242, 0.466, 3.926], ["W", 0.001, 2.288, 5.221], ["W", 2.242, 1.377, 6.51], ["W", 0.001, 0.462, 7.812], ["W", 2.242, 2.297, 9.094], ["W", 0.001, 1.348, 10.394], ["W", 2.242, 0.466, 11.669], ["Ta", 0.001, 2.246, 13.08], ["W", 2.242, 0.468, 14.492], ["W", 0.001, 1.349, 15.767], ["W", 2.242, 2.299, 17.067], ["W", 0.001, 0.464, 18.349], ["W", 2.242, 1.378, 19.651], ["W", 0.002, 2.289, 20.94], ["W", 2.242, 0.468, 22.235]], "upper_crystal": {"fills_the_heights_above_A": 22.88, "vectors_A": [[0.0, -2.7444, 0.0], [4.4816, 0.0, 0.0], [-2.2408, 0.9148, 1.2937]], "atoms_A": [["W", 2.242, 1.375, 19.645]]}}, "notes_on_the_results": {"doubts": ["In r²SCAN the guest hardly binds to this boundary, if at all, so it wouldn't gather there. Its site lies 0.0 Å from the plane."]}, "run_times": ["r²SCAN relaxation between two leads, in our DFT code, 2 runs (25 atoms): 31 to 94 s each on 16 vCPUs (AMD EPYC, Intel Xeon).", "r²SCAN relaxation of a bicrystal and its third vector, in our DFT code (120 atoms): 12 s on one H100.", "r²SCAN relaxation of a bicrystal and its third vector, in our DFT code (120 atoms): 101 s on 32 vCPUs (Intel Xeon).", "r²SCAN relaxation between two leads, in our DFT code, 2 runs (75 to 150 atoms): 13 to 14 s each on one H100.", "r²SCAN transmission in our DFT code, 2 runs (117 to 234 atoms): 168 to 275 s each on one H100.", "PBEsol transmission in our DFT code, 2 runs (117 to 234 atoms): 151 to 231 s each on one H100.", "LAK transmission in our DFT code, 2 runs (117 to 234 atoms): 329 to 388 s each on one H100.", "PBEsol+SOC transmission in our DFT code, 4 runs (39 to 234 atoms): 74 to 1,500 s each on one H100.", "r²SCAN transmission in our DFT code, 2 runs (39 atoms): 390 to 1,276 s each on 16 vCPUs (AMD EPYC 9755, Intel Xeon 6975P-C).", "PBEsol transmission in our DFT code, 2 runs (39 atoms): 310 to 1,099 s each on 16 vCPUs (Intel Xeon, Intel Xeon 6975P-C).", "LAK transmission in our DFT code, 2 runs (39 atoms): 623 to 3,637 s each on 16 vCPUs (AMD EPYC 9755, Intel Xeon).", "r²SCAN relaxation of a bicrystal and its third vector, in our DFT code, 4 runs (20 to 60 atoms): 28 to 240 s each on 16 vCPUs (AMD EPYC, Intel Xeon)."]}